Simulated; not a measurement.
{"formula": "C11H15ClN4O2", "space_group": "P-1", "property": "electric field gradients and quadrupole couplings", "method": {"name": "r²SCAN+rVV10", "program": "dft", "known_error": "In our tests on 74 crystals, 83 quadrupole couplings of various elements lay typically 10% from the measured ones, and within 25% four times in five, though small ones can be far off."}, "notes": ["The gradients are for atoms at rest. Vzz is the tensor's principal value of largest size. A coupling is the size of eQVzz/h, for the isotope's tabulated quadrupole moment Q (Stone, IAEA, INDC(NDS)-0833, 2021). A site's number counts its element's sites in the structure's order.", "Our tests had no ²H, and no ¹⁴N in a molecule. Where water or a CH₃, NH₃ or NH₄ group turns, a measured coupling is an average, and can be far smaller.", "The remaining notes are on the crystal's structure and ground state.", "In a crystal of molecules, the gap in r²SCAN+rVV10 was typically 35 to 45% narrower than by G₀W₀ in our tests."], "caution": "Some of these results are doubtful; see the notes after them.", "values": {"sites": {"C1": {"Vzz_1e21_V_per_m2": -2.9, "asymmetry": 0.17}, "C2": {"Vzz_1e21_V_per_m2": 2.62, "asymmetry": 0.13}, "C3": {"Vzz_1e21_V_per_m2": 4.37, "asymmetry": 0.49}, "C4": {"Vzz_1e21_V_per_m2": 0.42, "asymmetry": 0.96}, "C5": {"Vzz_1e21_V_per_m2": 1.97, "asymmetry": 0.37}, "C6": {"Vzz_1e21_V_per_m2": -0.69, "asymmetry": 0.92}, "C7": {"Vzz_1e21_V_per_m2": 0.53, "asymmetry": 0.79}, "C8": {"Vzz_1e21_V_per_m2": -0.48, "asymmetry": 0.88}, "C9": {"Vzz_1e21_V_per_m2": 3.53, "asymmetry": 0.26}, "C10": {"Vzz_1e21_V_per_m2": 3.6, "asymmetry": 0.14}, "C11": {"Vzz_1e21_V_per_m2": -0.4, "asymmetry": 0.39}, "H1": {"Vzz_1e21_V_per_m2": 2.74, "asymmetry": 0.03, "isotope": "2H", "quadrupole_coupling_size_MHz": 0.189, "highest_NQR_line_MHz": 0.143}, "H2": {"Vzz_1e21_V_per_m2": 2.76, "asymmetry": 0.02, "isotope": "2H", "quadrupole_coupling_size_MHz": 0.191, "highest_NQR_line_MHz": 0.144}, "H3": {"Vzz_1e21_V_per_m2": 2.72, "asymmetry": 0.02, "isotope": "2H", "quadrupole_coupling_size_MHz": 0.188, "highest_NQR_line_MHz": 0.142}, "H4": {"Vzz_1e21_V_per_m2": 2.73, "asymmetry": 0.03, "isotope": "2H", "quadrupole_coupling_size_MHz": 0.189, "highest_NQR_line_MHz": 0.143}, "H5": {"Vzz_1e21_V_per_m2": 2.78, "asymmetry": 0.06, "isotope": "2H", "quadrupole_coupling_size_MHz": 0.192, "highest_NQR_line_MHz": 0.147}, "H6": {"Vzz_1e21_V_per_m2": 2.78, "asymmetry": 0.03, "isotope": "2H", "quadrupole_coupling_size_MHz": 0.192, "highest_NQR_line_MHz": 0.145}, "H7": {"Vzz_1e21_V_per_m2": 2.72, "asymmetry": 0.03, "isotope": "2H", "quadrupole_coupling_size_MHz": 0.188, "highest_NQR_line_MHz": 0.142}, "H8": {"Vzz_1e21_V_per_m2": 2.62, "asymmetry": 0.05, "isotope": "2H", "quadrupole_coupling_size_MHz": 0.181, "highest_NQR_line_MHz": 0.138}, "H9": {"Vzz_1e21_V_per_m2": 2.7, "asymmetry": 0.02, "isotope": "2H", "quadrupole_coupling_size_MHz": 0.186, "highest_NQR_line_MHz": 0.14}, "H10": {"Vzz_1e21_V_per_m2": 2.66, "asymmetry": 0.02, "isotope": "2H", "quadrupole_coupling_size_MHz": 0.184, "highest_NQR_line_MHz": 0.139}, "H11": {"Vzz_1e21_V_per_m2": 2.76, "asymmetry": 0.08, "isotope": "2H", "quadrupole_coupling_size_MHz": 0.191, "highest_NQR_line_MHz": 0.147}, "H12": {"Vzz_1e21_V_per_m2": 2.69, "asymmetry": 0.04, "isotope": "2H", "quadrupole_coupling_size_MHz": 0.186, "highest_NQR_line_MHz": 0.141}, "H13": {"Vzz_1e21_V_per_m2": 2.77, "asymmetry": 0.01, "isotope": "2H", "quadrupole_coupling_size_MHz": 0.192, "highest_NQR_line_MHz": 0.144}, "H14": {"Vzz_1e21_V_per_m2": 2.73, "asymmetry": 0.02, "isotope": "2H", "quadrupole_coupling_size_MHz": 0.189, "highest_NQR_line_MHz": 0.143}, "H15": {"Vzz_1e21_V_per_m2": 2.75, "asymmetry": 0.07, "isotope": "2H", "quadrupole_coupling_size_MHz": 0.19, "highest_NQR_line_MHz": 0.146}, "O1": {"Vzz_1e21_V_per_m2": -21.7, "asymmetry": 0.78, "isotope": "17O", "quadrupole_coupling_size_MHz": 13.4, "highest_NQR_line_MHz": 3.68}, "O2": {"Vzz_1e21_V_per_m2": -21.9, "asymmetry": 0.75, "isotope": "17O", "quadrupole_coupling_size_MHz": 13.6, "highest_NQR_line_MHz": 3.74}, "N1": {"Vzz_1e21_V_per_m2": -1.54, "asymmetry": 0.6, "isotope": "14N", "quadrupole_coupling_size_MHz": 0.76, "highest_NQR_line_MHz": 0.684}, "N2": {"Vzz_1e21_V_per_m2": -8.48, "asymmetry": 0.23, "isotope": "14N", "quadrupole_coupling_size_MHz": 4.19, "highest_NQR_line_MHz": 3.39}, "N3": {"Vzz_1e21_V_per_m2": -8.55, "asymmetry": 0.07, "isotope": "14N", "quadrupole_coupling_size_MHz": 4.22, "highest_NQR_line_MHz": 3.24}, "N4": {"Vzz_1e21_V_per_m2": -7.29, "asymmetry": 0.09, "isotope": "14N", "quadrupole_coupling_size_MHz": 3.6, "highest_NQR_line_MHz": 2.79}, "Cl": {"Vzz_1e21_V_per_m2": 35.8, "asymmetry": 0.3, "Vzz_axis": "towards a neighbouring C", "isotope": "35Cl", "quadrupole_coupling_size_MHz": 70.7, "highest_NQR_line_MHz": 35.9}}}, "structure": {"cell": {"a": 5.029, "b": 9.362, "c": 12.948, "alpha": 73.23, "beta": 80.97, "gamma": 88.92}, "sites": [["C", "2i", 0.0133, 0.102, 0.2651], ["C", "2i", 0.0615, 0.9759, 0.35], ["C", "2i", 0.2527, 0.998, 0.4127], ["C", "2i", 0.2931, 0.7716, 0.1271], ["C", "2i", 0.3004, 0.2438, 0.3182], ["C", "2i", 0.2929, 0.6446, 0.2326], ["C", "2i", 0.3217, 0.4696, 0.863], ["C", "2i", 0.3289, 0.3441, 0.9679], ["C", "2i", 0.3989, 0.5029, 0.2068], ["C", "2i", 0.419, 0.6054, 0.6172], ["C", "2i", 0.4281, 0.2013, 0.9427], ["H", "2i", 0.0905, 0.6221, 0.28], ["H", "2i", 0.1303, 0.3263, 0.0186], ["H", "2i", 0.1498, 0.7443, 0.0795], ["H", "2i", 0.18, 0.4383, 0.8166], ["H", "2i", 0.2274, 0.6595, 0.6293], ["H", "2i", 0.222, 0.8732, 0.147], ["H", "2i", 0.2508, 0.573, 0.8798], ["H", "2i", 0.2607, 0.4666, 0.1617], ["H", "2i", 0.2871, 0.1637, 0.8988], ["H", "2i", 0.3082, 0.9042, 0.4766], ["H", "2i", 0.3805, 0.4872, 0.6299], ["H", "2i", 0.4194, 0.6789, 0.2831], ["H", "2i", 0.4331, 0.112, 0.0186], ["H", "2i", 0.4652, 0.3764, 0.0161], ["H", "2i", 0.4815, 0.3453, 0.4663], ["O", "2i", 0.0163, 0.7313, 0.4505], ["O", "2i", 0.2587, 0.1859, 0.6651], ["N", "2i", 0.0675, 0.1679, 0.6205], ["N", "2i", 0.1309, 0.2309, 0.2491], ["N", "2i", 0.3697, 0.1275, 0.3994], ["N", "2i", 0.408, 0.3781, 0.306], ["Cl", "2i", 0.1972, 0.9031, 0.8279]], "relaxed_in": "r²SCAN+rVV10", "starting_structure": "a measured one from the Crystallography Open Database"}, "ground_state": {"method": "r²SCAN+rVV10", "program": "dft", "energy_above_hull_meV_per_atom": 313, "magnetic_order": "none"}, "notes_on_the_results": {"notes": ["By Löwdin's projections, Cl's p orbital along the axis of Vzz holds 1.26 electrons, and the two across it 1.91 each on average. These counts move charge from anions to cations, so they compare only between sites with like neighbours, and to about 0.03 electron. In our tests such counts followed large changes of a gradient, but not always those of about 10%.", "Where the asymmetry is near 1, Vzz's sign and axis say little."]}, "run_times": {"this_property": ["r²SCAN+rVV10 single point with electric field gradients (66 atoms, 84 k-points): 44 s on 16 vCPUs (Intel Xeon).", "r²SCAN+rVV10 single point (66 atoms, 84 k-points): 2.0 min on 16 vCPUs (Intel Xeon).", "Together these used 45 vCPU-minutes."]}}